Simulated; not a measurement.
{"formula": "Rb3Nb2AsSe11", "space_group": "Cc", "property": "relaxed structure and ground state", "method": {"name": "HSEsol", "program": "dft", "in_general": "The crystal is relaxed with density functional theory in a plane-wave PAW code, using HSEsol, a hybrid of PBEsol with a quarter of exact exchange at short range, with spin. DFT starts from a learned potential's guess (PET-MAD or PET-OMat) where that lies near the starting structure, and from the starting structure too where the guess goes far. A few collinear magnetic orders are tried wherever a moment survives, and the relaxation keeps the starting symmetry unless such an order lowers it. All this is at 0 K, for perfectly ordered crystals, without zero-point energy, spin–orbit coupling, a Hubbard U or long-range dispersion forces. Here r²SCAN relaxes each crystal first and searches its magnetic orders. HSEsol then relaxes it again on a coarser k-mesh, and its energy is corrected to the usual mesh by the change that r²SCAN shows between the two. In HSE06, where we tested it, that leaves an error of about 2 meV per atom in an insulator, and up to 20 in a metal. Where both functionals give a crystal no moments and a gap of over 0.15 eV, and r²SCAN shows that the coarser mesh displaces its structure, that is corrected in the same way.", "caveats": ["HSEsol keeps HSE06's screening length, which HSE06's authors chose partly by its agreement with 13 solids' measured band gaps, and this crystal may have been among them."]}, "values": {"volume_Å3_per_atom": 29.07, "density_g_per_cm3": 4.66, "formation_energy_eV_per_atom": -0.845, "band_gap_eV": 1.94, "least_direct_gap_eV": 2.03, "magnetic_order": "none"}, "structure": {"cell": {"a": 14.995, "b": 13.402, "c": 9.959, "beta": 98.95}, "sites": [["Rb", "4a", 0, 0.0688, 0], ["Rb", "4a", 0.1105, 0.42, 0.7573], ["Rb", "4a", 0.2504, 0.0739, 0.6659], ["Nb", "4a", 0.1997, 0.2291, 0.2733], ["Nb", "4a", 0.3833, 0.2984, 0.0875], ["As", "4a", 0.4651, 0.163, 0.8205], ["Se", "4a", 0.0333, 0.1651, 0.672], ["Se", "4a", 0.0896, 0.3077, 0.0797], ["Se", "4a", 0.1168, 0.341, 0.4301], ["Se", "4a", 0.1316, 0.0818, 0.3307], ["Se", "4a", 0.2062, 0.2083, 0.0156], ["Se", "4a", 0.2957, 0.4607, 0.0252], ["Se", "4a", 0.3028, 0.4046, 0.2478], ["Se", "4a", 0.3273, 0.2547, 0.478], ["Se", "4a", 0.3681, 0.1678, 0.2924], ["Se", "4a", 0.3981, 0.3218, 0.8316], ["Se", "4a", 0.3948, 0.1084, 0.011]], "relaxed_in": "HSEsol", "starting_structure": "a measured one from the Crystallography Open Database", "before_relaxation": {"space_group": "Cc", "cell": {"a": 15.111, "b": 13.242, "c": 10.041, "beta": 99.77}, "sites": [["Rb", "4a", 0, 0.0679, 0], ["Rb", "4a", 0.1149, 0.4234, 0.7541], ["Rb", "4a", 0.2502, 0.0785, 0.6734], ["Nb", "4a", 0.2013, 0.2259, 0.2726], ["Nb", "4a", 0.3851, 0.2929, 0.0881], ["As", "4a", 0.4683, 0.157, 0.822], ["Se", "4a", 0.0344, 0.1689, 0.6731], ["Se", "4a", 0.0906, 0.3072, 0.0764], ["Se", "4a", 0.1208, 0.3407, 0.4305], ["Se", "4a", 0.131, 0.0796, 0.3308], ["Se", "4a", 0.2054, 0.2043, 0.0143], ["Se", "4a", 0.2986, 0.4602, 0.025], ["Se", "4a", 0.3064, 0.4039, 0.2467], ["Se", "4a", 0.3319, 0.2492, 0.4788], ["Se", "4a", 0.3697, 0.1599, 0.2932], ["Se", "4a", 0.3976, 0.3171, 0.8299], ["Se", "4a", 0.4001, 0.0993, 0.0108]]}}, "measured": ["Measured at an unlisted temperature: a = 15.111 Å, b = 13.242 Å, c = 10.041 Å and β = 99.77° (Do and Kanatzidis, Journal of Alloys and Compounds 381, 41, 2004; COD 1536471). The relaxed volume is 0.1% smaller. In the measured cell, the relaxed fractional coordinates put every atom within 0.14 Å of its measured place."], "notes_on_the_results": {"notes": ["Relaxed Rb₃Nb₂AsSe₁₁: space group Cc, 34 atoms in the primitive cell, 29.07 Å³ per atom, 4.66 g/cm³", "Neighbours: Rb1 has 11 Se at 3.43 to 4.12 Å [1 more Se at 4.40 Å]. Rb2 has 10 Se at 3.44 to 4.05 Å and 1 As at 4.02 Å [1 more Se at 4.20 Å]. Rb3 has 10 Se at 3.34 to 4.19 Å and 1 As at 3.55 Å [2 more Se at 4.54 to 4.57 Å]. Nb1 has 7 Se at 2.33 to 2.85 Å [distorted NbSe₇ pentagonal bipyramid]. Nb2 has 7 Se at 2.33 to 2.90 Å [distorted NbSe₇ pentagonal bipyramid]. As has 3 Se (1 at 2.36, 1 at 2.37 and 1 at 2.42 Å) and 2 Rb at 3.55 and 4.02 Å. Se1 and Se4 have 1 Nb at 2.33 Å and 4 Rb at 3.34 to 3.66 Å. Se2 has 1 Se at 2.37 Å, 1 Nb at 2.56 Å (Se–Se–Nb 64°) and 3 Rb (1 at 3.52, 1 at 3.60 and 1 at 4.05 Å). Se3 has 1 As at 2.37 Å, 1 Nb at 2.62 Å (As–Se–Nb 103°) and 2 Rb at 3.44 and 3.63 Å. Se5 has 1 Se at 2.37 Å, 2 Nb at 2.60 and 2.90 Å and 4 Rb at 3.60 to 4.08 Å. Se6 and Se8 have 1 Se at 2.33 to 2.34 Å, 1 Nb at 2.57 to 2.59 Å (Se–Se–Nb 63 to 64°) and 2 Rb at 3.37 to 3.58 Å. Se7 and Se9 have 1 Se at 2.33 to 2.34 Å, 2 Nb at 2.58 to 2.85 Å and 2 Rb at 3.59 to 3.89 Å. Se10 and Se11 have 1 As at 2.36 to 2.42 Å, 1 Nb at 2.61 to 2.67 Å (As–Se–Nb 89 to 92°) and 3 Rb at 3.75 to 4.19 Å. The shortest Nb–Nb distance is 3.67 Å.", "Formation energy: −0.845 eV per atom, from bcc Rb (space group Im-3m), bcc Nb (space group Im-3m), black As (space group Cmce; HSEsol puts this form 19 meV per atom lower than grey As) and trigonal Se (space group P3_121).", "Magnetism: no moments.", "r²SCAN had relaxed the crystal to 30.54 Å³ per atom.", "Band gap (HSEsol): 1.94 eV, indirect, from Γ to a point near k = (0.87, 0.06, −0.52). The least direct gap is 2.03 eV, at a point near k = (0.76, 0.01, −0.58). On this structure r²SCAN's gap is 1.48 eV, and its least direct gap is 1.56 eV. Here k is in the reciprocal axes of the conventional cell."]}, "run_times": {"this_calculation": ["The learned potential PET-MAD, first guess at the structure, which DFT may not use (34 atoms): 11 s on 4 vCPUs (AMD EPYC).", "r²SCAN single point, 3 runs (34 atoms): from 24 s (12 k-points, spin-polarised) to 43 s (48 k-points) on 16 vCPUs, summing to 98 s.", "r²SCAN single point (34 atoms, 9 k-points): 39 s on 4 vCPUs (AMD EPYC).", "r²SCAN relaxation (34 atoms, 12 k-points, 8 steps): 42 s on 16 vCPUs (AMD EPYC).", "HSEsol relaxation (34 atoms, 9 k-points, 8 steps): 26 min on 32 vCPUs (AMD EPYC).", "r²SCAN single point with band energies, 3 runs (34 atoms, 12 k-points): from 35 s (bands at 30 k-points) to 5.8 min (bands at 47 k-points) on 16 vCPUs, summing to 7.1 min.", "HSEsol single point with band energies (34 atoms, 8 k-points, bands at 2 k-points): 4.6 min on 32 vCPUs (AMD EPYC).", "Together these used 19 vCPU-hours."]}}